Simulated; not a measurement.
{"formula": "Hf3C2P", "space_group": "P6_3/mmc", "property": "relaxed structure and formation energy", "method": {"name": "r²SCAN", "program": "dft", "known_error": "On alloys and other crystals with few anions or none in our tests, it missed measured formation enthalpies by 0.05 eV per atom and volumes by 1.5% on average. Its competing phases and elements may have used any of our builds. Put on one zero, their energies agreed within 0.13 meV per atom in nine of ten, but about one magnetic run in fifty ended in another state."}, "notes": ["A learned potential took the relaxation's first steps, and DFT finished it. No distortion of lower symmetry was looked for, except any that an order of spins or orbitals brings, so the crystal may be unstable against one.", "The values with spin–orbit coupling rest on a further run, with no atom moved. All the others leave it out.", "The hull is built from a list of measured and predicted phases of these elements, in the same method. Most of those were relaxed by a learned potential and then loosely by DFT, which in a few left the potential's cell as it was.", "In our tests the cohesive energies of 22 transition metals missed by 0.4 eV per atom on average, and a compound carries its elements' errors in proportion.", "The states at the Fermi level are averaged over about 0.1 eV.", "A label such as Hf1 counts that element's sites, in the structure's order.", "Our list of phases has no other structure of this formula, so none was compared."], "values": {"formation_energy_eV_per_atom": -1.202, "energy_above_hull_meV_per_atom": 1, "cohesive_energy_eV_per_atom": 7.49, "band_gap_eV": 0.0, "states_at_fermi_level_per_eV_per_atom": 0.22, "unenhanced_sommerfeld_coefficient_mJ_per_K2_per_mol_of_atoms": 0.52, "density_g_per_cm3": 11.48, "volume_Å3_per_atom": 14.24, "magnetic_order": "none", "formation_energy_with_spin_orbit_eV_per_atom": -1.202, "band_gap_with_spin_orbit_eV": 0.0, "states_at_fermi_level_with_spin_orbit_per_eV_per_atom": 0.22, "dimensions_of_bonding": 3, "is_polar": false, "nearest_neighbours_Å": {"Hf–C": 2.29, "Hf–P": 2.63}, "neighbours": {"Hf1": "6 C at 2.38 Å and 12 Hf (6 at 3.21 and 6 at 3.38 Å) [HfC₆ octahedron]", "Hf2": "3 C at 2.29 Å, 3 P at 2.63 Å and 10 Hf (3 at 3.21, 6 at 3.38 and 1 at 3.54 Å) [HfC₃P₃ octahedron, angles 80 to 95°]", "C": "6 Hf (3 at 2.29 and 3 at 2.38 Å)", "P": "6 Hf at 2.63 Å"}, "lowest_mixture_of_other_formulas": [{"formula": "Hf4C3P", "space_group": "P6_3/mmc", "share_of_atoms": 0.889, "formation_energy_eV_per_atom": -1.174, "structure_is_from": "OQMD"}, {"formula": "HfP", "space_group": "P6_3/mmc", "share_of_atoms": 0.111, "formation_energy_eV_per_atom": -1.437, "structure_is_from": "the Materials Project"}], "energy_above_that_mixture_meV_per_atom": 1}, "structure": {"cell": {"a": 3.378, "c": 17.291}, "sites": [["Hf", "2a", 0, 0, 0], ["Hf", "4f", "1/3", "2/3", 0.1477], ["C", "4f", "1/3", "2/3", 0.5786], ["P", "2b", 0, 0, 0.25]], "relaxed_in": "r²SCAN", "before_relaxation": {"source": "a calculated one from the Open Quantum Materials Database", "space_group": "P6_3/mmc", "cell": {"a": 3.376, "c": 17.369}, "sites": [["Hf", "2a", 0, 0, 0], ["Hf", "4f", "1/3", "2/3", 0.1472], ["C", "4f", "1/3", "2/3", 0.5782], ["P", "2b", 0, 0, 0.25]]}}, "notes_on_the_results": {"notes": ["Through its 6 C, Hf1 shares edges with 12 Hf, and corners with 6 Hf (Hf–C–Hf 177°). Through its 3 C and 3 P, Hf2 shares a face with 1 Hf, edges with 9 Hf, and corners with 9 Hf (Hf–C/P–Hf 137 to 177°).", "The formation energy is relative to hcp Hf, graphite and black P (measured enthalpies usually start from red P or else from white P, which lies higher).", "The relaxed crystal is itself among the listed phases, one from OQMD.", "No lower state came from starting with parallel spins."]}, "run_times": {"relaxation_and_ground_state": ["The learned potential PET-MAD, first guess at the structure, which DFT may not use (12 atoms): 17 s on 4 vCPUs (AMD EPYC).", "r²SCAN single point, 5 runs (12 atoms): from 12 s (242 k-points, light settings) to 23 s (675 k-points) on 4 vCPUs (AMD EPYC), summing to 93 s.", "r²SCAN relaxation, 2 runs (12 atoms): 9 s (363 k-points, 5 steps) and 15 s (675 k-points, 4 steps) on 16 vCPUs (AMD EPYC).", "r²SCAN single point with band energies (12 atoms, 432 k-points, bands at 135 k-points): 12 s on 16 vCPUs (AMD EPYC).", "r²SCAN single point with density of states (12 atoms, 162 k-points, 1,296-point k-mesh for the density of states): 23 s on 4 vCPUs (AMD EPYC).", "r²SCAN+SOC single point with density of states (12 atoms, 162 k-points, 1,296-point k-mesh for the density of states): 25 s on 16 vCPUs (AMD EPYC).", "Together these used 25 vCPU-minutes."]}}